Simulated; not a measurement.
{"formula": "Hf2NbB2", "space_group": "P4/mbm", "property": "plasma frequency and Fermi velocity", "method": {"name": "r²SCAN", "program": "The DFT code and BoltzTraP2 26.3.1", "known_error": "In our tests on 28 metals, its plasma frequencies missed the measured ones by 13% in the median and were mostly too high, most of all in the magnets Fe and FeSn, at 1.7 and 2.6 times the measured."}, "notes": ["BoltzTraP2 interpolated the bands from 360 irreducible k-points. The sums over the Fermi surface are at 300 K, without spin–orbit coupling. The plasma frequency is Drude's, unscreened. All electrons are taken to have one mean free path λ, which isn't calculated. Correlations that make electrons heavier are left out."], "structure": {"cell": {"a": 6.389, "c": 3.405}, "sites": [["Hf", "4g", 0.1826, 0.6826, 0], ["Nb", "2b", 0, 0, 0.5], ["B", "4h", 0.3984, 0.8984, 0.5]], "relaxed_in": "r²SCAN", "starting_structure": "a calculated one from the Alexandria database"}, "values": {"plasma_frequency_eV": 4.71, "rms_fermi_velocity_1e5_m_per_s": 4.07, "resistivity_times_mean_free_path_1e-16_ohm_m2": 9.69, "lowest_plasma_frequency_eV": 4.21, "highest_plasma_frequency_eV": 5.56, "resistivity_times_mean_free_path_along_best_axis_1e-16_ohm_m2": 7.12, "resistivity_times_mean_free_path_along_worst_axis_1e-16_ohm_m2": 11.8}, "ground_state": {"method": "r²SCAN", "program": "dft", "energy_above_hull_meV_per_atom": 97, "magnetic_order": "none"}, "notes_on_the_results": {"notes": ["The plasma frequency is 4.21 eV in the ab plane and 5.56 along c, with a root mean square of 4.71. On their own k-mesh, these sums have 0.71 states per eV and atom at the Fermi level.", "The resistivity times λ is 11.8 × 10⁻¹⁶ Ω m² in the ab plane and 7.12 along c, with a harmonic mean of 9.69."]}, "run_times": {"this_property": ["r²SCAN single point with band energies (10 atoms, 288 k-points, bands at 64 k-points): 35 s on 4 vCPUs (Intel Xeon).", "r²SCAN single point with band energies, 4 runs (10 atoms, 288 k-points): from 5 s (bands at 156 k-points) to 12 s (bands at 360 k-points) on 16 vCPUs, summing to 39 s.", "BoltzTraP2, band interpolation and Boltzmann transport, 3 runs (10 atoms, 10 bands): from 4 s (156 irreducible k-points) to 6 s (360 irreducible k-points) on 4 vCPUs (Intel Xeon), summing to 15 s.", "Together these used 14 vCPU-minutes."]}}